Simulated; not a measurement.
{"formula": "CaZn2Si2O7·H2O", "space_group": "Aea2", "property": "relaxed structure and formation energy", "method": {"name": "r²SCAN", "program": "dft", "known_error": "On oxides and halides in our tests, it missed measured formation enthalpies by 0.07 eV per atom and volumes by 1% on average. Its competing phases and elements may have used any of our builds. Put on one zero, their energies agreed within 0.13 meV per atom in nine of ten, but about one magnetic run in fifty ended in another state."}, "notes": ["The hull is built from a list of measured and predicted phases of these elements, in the same method. Most of those were relaxed by a learned potential and then loosely by DFT, which in a few left the potential's cell as it was.", "A label such as O1 counts that element's sites, in the structure's order.", "Our list of phases has no other structure of this formula, so none was compared.", "The gap in r²SCAN is typically 20 to 30% too narrow, by our tests."], "structure": {"cell": {"a": 12.492, "b": 6.292, "c": 8.537}, "sites": [["Ca", "4a", 0, 0, 0], ["Zn", "8b", 0.2472, 0.2421, 0.3824], ["H", "8b", 0.0469, 0.421, 0.8392], ["Si", "8b", 0.1183, 0.0038, 0.6227], ["O", "4a", 0, 0, 0.2684], ["O", "4a", 0, 0, 0.7133], ["O", "8b", 0.122, 0.3014, 0.0042], ["O", "8b", 0.128, 0.2243, 0.5272], ["O", "8b", 0.2069, 0.4936, 0.2628]], "relaxed_in": "r²SCAN", "before_relaxation": {"source": "a measured one from the Crystallography Open Database", "space_group": "Aea2", "cell": {"a": 12.53, "b": 6.306, "c": 8.562}, "sites": [["Ca", "4a", 0, 0, 0], ["Zn", "8b", 0.2478, 0.2445, 0.3839], ["H", "8b", 0.035, 0.448, 0.8188], ["Si", "8b", 0.1183, 0.0027, 0.6248], ["O", "4a", 0, 0, 0.267], ["O", "4a", 0, 0, 0.7151], ["O", "8b", 0.1231, 0.2992, 0.0088], ["O", "8b", 0.1274, 0.2199, 0.5261], ["O", "8b", 0.206, 0.4952, 0.2654]]}}, "values": {"formation_energy_eV_per_atom": -2.357, "energy_above_hull_meV_per_atom": 2, "cohesive_energy_eV_per_atom": 5.14, "band_gap_eV": 4.28, "gap_is_direct": true, "least_direct_gap_eV": 4.28, "density_g_per_cm3": 3.53, "volume_Å3_per_atom": 11.18, "magnetic_order": "none", "dimensions_of_bonding": 3, "is_polar": true, "nearest_neighbours_Å": {"H–O": 0.98, "Si–O": 1.61, "Zn–O": 1.94, "Ca–O": 2.29}, "neighbours": {"Ca": "6 O at 2.29 to 2.45 Å [CaO₆ octahedron, angles 81 to 98°; 2 more O at 3.28 Å]", "Zn": "4 O (1 at 1.94, 2 at 1.95 and 1 at 1.97 Å) [ZnO₄ tetrahedron, angles 101 to 121°]", "H": "1 O at 0.98 Å, facing 1 O at 1.85 Å (O–H···O 169°)", "Si": "4 O (1 at 1.61, 2 at 1.63 and 1 at 1.67 Å) [SiO₄ tetrahedron, angles 105 to 114°]", "O1": "2 H at 0.98 Å (104° apart) and 1 Ca at 2.29 Å", "O2": "2 Si at 1.67 Å (125° apart) and 1 Ca at 2.45 Å", "O3 and O4": "1 Si at 1.61 to 1.63 Å, 1 Zn at 1.94 to 1.97 Å (Si–O–Zn 115 to 120°) and 1 Ca at 2.37 to 2.43 Å", "O5": "1 Si at 1.63 Å and 2 Zn at 1.95 Å"}, "shortest_distances_of_other_pairs_Å": {"Si–Si": 2.96, "Zn–Si": 3.01, "Zn–Zn": 3.15, "Ca–Si": 3.54, "Ca–Zn": 3.63}, "lowest_mixture_of_other_formulas": [{"formula": "Ca2Si2O5(OH)2·H2O", "space_group": "Fdd2", "share_of_atoms": 0.533, "formation_energy_eV_per_atom": -2.442, "structure_is_from": "the Materials Project"}, {"formula": "Zn2SiO4", "space_group": "R-3", "share_of_atoms": 0.467, "formation_energy_eV_per_atom": -2.263, "structure_is_from": "the Materials Project"}], "energy_above_that_mixture_meV_per_atom": 2}, "measured": ["Measured at an unlisted temperature: a = 12.530 Å, b = 6.306 Å and c = 8.562 Å (Yang et al., Acta Crystallographica E, 2012; COD 2236696). The relaxed volume is 0.8% smaller. In the measured cell, the relaxed fractional coordinates put every atom but H within 0.04 Å of its measured place, and every H within 0.30 Å. A measured place of H is often rough, above all where it was found with X-rays, which hardly see H and put it too near the atom that it is bonded to.", "Measured on CaZn2Si2O7(H2O) (junitoite, Ama2): density 3.516 g/cm³ (single crystal, calculated from X-ray cell).", "Measured: volume 11.27 Å³/atom (293 K, diffraction)."], "notes_on_the_results": {"notes": ["DFT reaches this structure both by itself and after a learned potential has taken the relaxation's first steps. No distortion of lower symmetry was looked for, except any that an order of spins or orbitals brings, so the crystal may be unstable against one.", "Through its 6 O, Ca shares corners with 4 Zn and 6 Si. Through its 4 O, Zn shares corners with 2 Ca, 2 Zn (Zn–O–Zn 107°) and 4 Si. Through its 4 O, Si shares corners with 3 Ca, 4 Zn and 1 Si (Si–O–Si 125°).", "The formation energy is relative to fcc Ca, hcp Zn, H₂ molecules, diamond Si and O₂ molecules.", "The relaxed crystal is itself among the listed phases, and the Materials Project or the COD lists a sample in its space group.", "No moments survive from a start with parallel spins.", "The band gap is direct, at Γ."]}, "run_times": {"relaxation_and_ground_state": ["r²SCAN single point, 2 runs (30 atoms, 30 k-points, spin-polarised): 36 to 38 s each on 4 vCPUs (AMD EPYC).", "r²SCAN single point (30 atoms, 147 k-points): 16 s on 16 vCPUs (AMD EPYC).", "r²SCAN relaxation, 2 runs (30 atoms): 13 s (30 k-points, 5 steps) and 22 s (24 k-points, 8 steps) on 16 vCPUs (AMD EPYC).", "r²SCAN single point with band energies (30 atoms, 30 k-points, bands at 56 k-points): 19 s on 16 vCPUs (AMD EPYC).", "r²SCAN single point with band energies (30 atoms, 30 k-points, bands at 4 k-points): 21 s on 4 vCPUs (AMD EPYC).", "Together these used 25 vCPU-minutes."]}}